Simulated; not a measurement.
{"formula": "V4W2C3As3", "space_group": "C2/c", "property": "Bader charges", "method": {"name": "r²SCAN, with Bader's analysis of the density", "program": "our DFT code", "known_error": "In our tests on over 100 crystals, our DFT code's and VASP's mean charges of an element differed by 0.01 e in the median, and by about 0.3 e at most, in perchlorates, where our DFT code's match a calculation with all the electrons."}, "notes": ["A Bader charge is not an oxidation state: in a salt it's usually smaller, and in an alloy it also counts how the atoms share the space.", "Our own script averages the atoms' charges, and gives any maximum of the density on a bond between two like atoms of a non-metal or metalloid to those atoms.", "Electrons between the atoms, as in an electride, count as an atom's unless the density has a maximum there.", "The values leave out spin–orbit coupling."], "structure": {"cell": {"a": 9.468, "b": 5.468, "c": 11.88, "beta": 105.43}, "sites": [["V", "8f", 0.1135, 0.0813, 0.0909], ["V", "8f", 0.2188, 0.0849, 0.409], ["W", "8f", 0.0541, 0.4158, 0.909], ["C", "4c", 0.25, 0.25, 0], ["C", "8f", 0.0857, 0.243, 0.5], ["As", "4e", 0, 0.9278, 0.25], ["As", "8f", 0.1723, 0.4113, 0.2506]], "relaxed_in": "r²SCAN", "starting_structure": "a calculated one from the Open Quantum Materials Database"}, "values": {"mean_charges_e": {"V": 1.34, "W": 1.28, "C": -1.73, "As": -0.91}, "mean_basin_volumes_Å3": {"V": 8.7, "W": 12.8, "C": 10.7, "As": 18.5}}, "ground_state": {"method": "r²SCAN", "program": "our DFT code", "energy_above_hull_meV_per_atom": 103, "magnetic_order": "none"}, "run_times": {"this_property": ["Our DFT code, r²SCAN single point with Bader charges (24 atoms, 288 k-points): 48 s on 16 vCPUs (Intel Xeon)."]}}